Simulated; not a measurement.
{"formula": "CaCu2O3", "space_group": "Cmmm", "property": "refractive index and optical absorption", "method": {"name": "r²SCAN by independent particles, moved to HSE06's gap, without excitons, local fields, phonons or spin–orbit coupling", "program": "dft", "known_error": "We have no test on magnets, and in our tests on 54 other crystals with direct gaps over 1.2 eV, it missed the refractive index measured below the gap by 3% on average."}, "notes": ["The onsets share the error of HSE06's gap. In our tests on nine magnetic oxides of copper, HSE06's gap was always wider than the measured one, by 1.4 eV on average.", "The remaining notes are on the crystal's structure and ground state.", "r²SCAN can choose the wrong magnetic order, or give one to a crystal that really has none."], "caution": "Some of these results are doubtful; see the notes after them.", "values": {"refractive_index_at_long_wavelengths": 2.36, "electronic_permittivity": 5.72, "refractive_index_at_589_nm": 2.54, "refractive_index_at_589_nm_by_polarisation": {"along a": 3.21, "along b": 2.52, "along c": 1.9}, "birefringence_at_long_wavelengths": 0.984, "birefringence_at_589_nm": 1.314, "abbe_number": 8.6, "onset_of_direct_absorption_at_1_per_μm_eV": 3.57, "onset_above_band_gap_eV": 0.57, "onset_of_direct_absorption_at_10_per_μm_eV": 3.57, "direct_absorption_at_589_nm_per_μm": 0, "efficiency_of_an_ideal_solar_cell_0.5_μm_thick_by_direct_absorption_percent": 0.8}, "structure": {"cell": {"a": 3.871, "b": 11.393, "c": 3.224}, "sites": [["Ca", "2a", 0, 0, 0], ["Cu", "4j", 0, 0.334, 0.5], ["O", "2c", 0.5, 0, 0.5], ["O", "4j", 0, 0.166, 0.5]], "relaxed_in": "r²SCAN", "starting_structure": "a calculated one from the Open Quantum Materials Database"}, "ground_state": {"method": "r²SCAN", "program": "dft", "energy_above_hull_meV_per_atom": 41, "magnetic_order": "antiferromagnetic"}, "notes_on_the_results": {"notes": ["Every transition is moved up by 2.19 eV, which makes the least direct gap 3.57 eV, as in HSE06. The band gap in HSE06 is 3.01 eV, and without phonons nothing is absorbed between the two.", "The transition across r²SCAN's least direct gap is allowed: its Kane energy 2|p|²/m is 1.31 eV, as a mean over polarisations (3.5 along a, 0.39 along b and 0.00 along c).", "The polarisations' onsets lie close together: their spread, from where one reaches 1 per μm to where all do, is 0.01 eV.", "Up to 11 eV, the mean ε₂, smoothed, has peaks of 23 at 3.7 eV, 3.6 at 5.0 eV, 4.4 at 8.3 eV and 3.0 at 10.8 eV.", "The mean indices, the absorption, its onsets and the efficiency are from n and k averaged over the three principal polarisations, whose permittivities are the eigenvalues of the complex tensor. The electronic permittivity is the mean of those eigenvalues in the static limit, and so needn't be the mean index squared.", "Sunlight (AM1.5G) offers 1.8 mA/cm² above the band gap of 3.01 eV, of which a film 500 nm thick on a mirror, with no reflection at its front, absorbs 0.3 by direct transitions. With only the radiative loss of a perfect absorber with that gap, a film's efficiency would be 0.8%. With so indirect a gap a real film also absorbs with a phonon's help, as silicon does, and could be far more efficient. That is as uncertain as the absorption near the edge.", "The shift exceeds the gap that it corrects, so the strength of the absorption near the edge is uncertain. Where that absorption is strong, the index is uncertain too, even at long wavelengths. In a magnet one shift for all transitions is crude, and those within an ion's own shell, which colour many such crystals, are missing.", "The order of its spins splits polarisations that the given structure makes alike, so the spread of the onsets is unsure, and the birefringence may owe something to that order.", "The remaining notes are on the crystal's structure and ground state.", "Without a U, the gap in r²SCAN of a compound with moments on an open d shell can be several times too narrow."]}, "run_times": {"this_property": ["HSE06 single point with band energies (12 atoms, 48 k-points, bands at 7 k-points, spin-polarised): 40 s on 16 vCPUs (Intel Xeon).", "r²SCAN single point with independent-particle optics, 2 runs (12 atoms, 288 k-points, spin-polarised): 19 s (1 k-point for the optics, 26 empty bands) and 7.6 min (43 empty bands) on 16 vCPUs (AMD EPYC).", "Together these used 2.3 vCPU-hours."]}}